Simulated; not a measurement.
{"formula": "Y4AsTe2Se", "space_group": "P2/m", "property": "plasma frequency and Fermi velocity", "method": {"name": "r²SCAN+rVV10", "program": "The DFT code and BoltzTraP2 26.3.1", "known_error": "In our tests on 28 metals, its plasma frequencies missed the measured ones by 13% in the median and were mostly too high, most of all in the magnets Fe and FeSn, at 1.7 and 2.6 times the measured."}, "notes": ["BoltzTraP2 interpolated the bands from 2006 irreducible k-points. The sums over the Fermi surface are at 300 K, without spin–orbit coupling. The plasma frequency is Drude's, unscreened. All electrons are taken to have one mean free path λ, which isn't calculated. Correlations that make electrons heavier are left out."], "structure": {"cell": {"a": 7.226, "b": 4.181, "c": 7.419, "beta": 109.01}, "sites": [["Y", "2m", 0.255, 0, 0.7829], ["Y", "2n", 0.2332, 0.5, 0.216], ["As", "1a", 0, 0, 0], ["Te", "1f", 0, 0.5, 0.5], ["Te", "1g", 0.5, 0, 0.5], ["Se", "1e", 0.5, 0.5, 0]], "relaxed_in": "r²SCAN+rVV10", "starting_structure": "a calculated one from the Alexandria database"}, "values": {"plasma_frequency_eV": 3.48, "rms_fermi_velocity_1e5_m_per_s": 5.89, "resistivity_times_mean_free_path_1e-16_ohm_m2": 25.1, "lowest_plasma_frequency_eV": 2.68, "highest_plasma_frequency_eV": 3.92, "resistivity_times_mean_free_path_along_best_axis_1e-16_ohm_m2": 20.2, "resistivity_times_mean_free_path_along_worst_axis_1e-16_ohm_m2": 39.6}, "ground_state": {"method": "r²SCAN+rVV10", "program": "dft", "energy_above_hull_meV_per_atom": 18, "magnetic_order": "none"}, "notes_on_the_results": {"notes": ["The plasma frequency is 3.92 eV along a, 3.72 along b and 2.68 normal to the ab plane, with a root mean square of 3.48. On their own k-mesh, these sums have 0.35 states per eV and atom at the Fermi level.", "The resistivity times λ is 20.2 × 10⁻¹⁶ Ω m² along a, 22.2 along b and 39.6 normal to the ab plane, with a harmonic mean of 25.1."]}, "run_times": {"this_property": ["r²SCAN+rVV10 single point with band energies, 7 runs (8 atoms, 240 k-points): from 10 s (bands at 104 k-points) to 41 s (bands at 2,006 k-points) on 16 vCPUs (AMD EPYC), summing to 2.1 min.", "BoltzTraP2, band interpolation and Boltzmann transport, 4 runs (8 atoms, 4 bands): from 3 s (104 irreducible k-points) to 16 s (2,006 irreducible k-points) on 4 vCPUs (AMD EPYC), summing to 26 s.", "Together these used 35 vCPU-minutes."]}}